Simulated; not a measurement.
{"formula": "Sc3CrO6", "space_group": "R-3", "property": "the electronic and static permittivities, Born charges and optical vibrations at Γ", "method": {"name": "the dielectric response, starting from the crystal as relaxed in PBE", "program": "our DFT code", "run_in": "PBE", "as_run": ["Our DFT code calculated the response to a field and the vibrations at Γ by perturbation theory in PBE, for the relaxed crystal, in its magnetic order and averaged over that order's domains."], "by_quantity": ["birefringence: PBE, of the electrons alone, at long wavelengths; in size", "refractive index: PBE, of the electrons alone, at long wavelengths"], "in_general": "Perturbation theory gives the electronic permittivity and, except in most magnets, the Born charges. Where it can't take the ground state's functional, another stands in. Harmonic vibrations give the ions' part. Against measurements, r²SCAN's electronic permittivity was typically 5% off (HSE06's 2%), at worst 31% high or 66% low, and the top frequency 3%. Across 120 crystals, r²SCAN's static permittivity was typically 4% off below 20, and 21% above. Our DFT code gives the electrons' response and force constants. A repeat uses VASP. Our own scripts take slopes where runs give only forces or Berry phases, impose symmetry and sum rules, find the modes, and apply Gonze and Lee's formulas."}, "notes": ["Our DFT code calculated the response to a field and the vibrations at Γ by perturbation theory in PBE, for the relaxed crystal, in its magnetic order and averaged over that order's domains."], "values": {"electronic_permittivity": 5.09, "static_permittivity": 15.4, "refractive_index": 2.255, "birefringence": 0.021, "lowest_optical_vibration_at_Γ_in_cm⁻¹": 160, "highest_vibration_at_Γ_without_the_longitudinal_shift_in_cm⁻¹": 660, "highest_vibration_at_Γ_with_the_longitudinal_shift_in_cm⁻¹": 692}, "structure": {"cell": {"a": 8.823, "c": 10.275}, "sites": [["Sc", "18f", 0.0428, 0.2672, 0.2049], ["Cr", "3a", 0, 0, 0], ["Cr", "3b", 0, 0, 0.5], ["O", "18f", 0.025, 0.2088, 0.4009], ["O", "18f", 0.0274, 0.1865, 0.8785]], "relaxed_in": "PBE", "starting_structure": "a calculated one from the Alexandria database"}, "notes_on_the_results": {"notes": ["Electronic permittivity ε∞, with the ions held: 5.12 in the plane of a and b and 5.02 along c, with a mean of 5.09. Well below the gap and above the vibrations, the mean gives a refractive index of 2.255, and the birefringence is 0.021, with the lower index for a field along c.", "Born charges in e, as means over directions: Sc +3.82, Cr1 +2.96 (principal values +2.58, +2.58 and +3.72), Cr2 +3.09 (principal values +2.25, +3.51 and +3.51), O1 −2.41 (principal values −3.15, −2.11 and −1.97), O2 −2.42 (principal values −3.12, −2.47 and −1.67).", "Static permittivity, with the ions free and the cell held: 15.8 in the plane of a and b and 14.6 along c, with a mean of 15.4. Of the 10.3 that the ions add to the mean, 1.94 comes from the vibration at 293 cm⁻¹ (kinetic energy 42% O, 31% Sc and 27% Cr), 1.81 from that at 379 cm⁻¹ (61% O, 24% Cr and 15% Sc) and 1.22 from that at 379 cm⁻¹ (72% O, 17% Cr and 12% Sc). The lowest vibration that adds 0.1 or more is at 229 cm⁻¹ (65% Sc, 18% O and 17% Cr), and adds 0.16. The polar vibrations' mean frequency, weighted by what each adds and taken over inverse squares, is 354 cm⁻¹.", "Optical vibrations at Γ, without the longitudinal shift, run from 160 to 660 cm⁻¹, and number 57. The lowest one's kinetic energy is 59% Sc, 28% O and 13% Cr, and the highest one's 98% O. With the field that a long polar wave brings, the highest frequency in any direction is 692 cm⁻¹, and that vibration's kinetic energy is 72% O and 20% Sc."]}, "run_times": {"this_calculation": ["Our DFT code, PBE DFPT Γ-point phonons, permittivity and Born charges with their ground state (40 atoms, 50 k-points, 144-point k-mesh for the field's response in a reduced basis, spin-polarised): 1.7 h on 32 vCPUs (Intel Xeon)."]}}